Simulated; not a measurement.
{"formula": "CaCoHf2N4", "space_group": "Cmcm", "property": "orbital make-up of the electronic states", "method": {"name": "r²SCAN, with Löwdin's projections of the states", "program": "our DFT code", "known_error": "In our tests on 61 crystals, our DFT code and VASP agreed within 0.05 eV on a centre and 1 point on a share nine times in ten, but another choice of orbitals often changes a share by 10 to 60% of itself, and typically moves a centre by 0.1 eV, or by 0.3 for an early metal's d and 0.7 for a metal's p."}, "notes": ["Our DFT code projects the states on free atoms' orbitals, made orthogonal by Löwdin's method, and our own script averages over energy, so counts and shares are approximate.", "A shell's centre is the mean energy of the middle 80% of its filled states, over all its element's atoms, and its marks are the means around their 10% and 90% points. Its count includes its share of the bonds, so a formally empty shell has one too.", "What a shell has below the lowest energy that is counted, as in the 2s bands of N, O and F, is left out, so its count can be short.", "Energies are from the valence-band top, and states are counted down to −12 eV. A shell may have gaps between its marks, so its centre is a mean and needn't be a level. Weight in a distant band can pull a mark far out, and the centre too.", "The shares of the highest filled and the lowest empty state are means over any states that are degenerate with them. Those within 0.3 eV can differ, since a flatter band nearby can outweigh that state.", "The rest of the states lies in shells that aren't named, such as most elements' outer s, or in no orbital, as between the atoms. Most metals' empty p shells aren't projected on, so their neighbours' counts and shares take in part of that weight.", "The empty d shell of Ca is projected on for the shares, and not for the counts.", "The d shell of Ca is wide enough to take in part of the neighbours' states, so its weight in the filled states can be too high.", "These states are calculated without spin–orbit coupling, which would split Hf 5d.", "The remaining notes are on the crystal's structure and ground state.", "r²SCAN can choose the wrong magnetic order, or give one to a crystal that really has none.", "r²SCAN puts the magnetic metals Cr, Fe and Co too low in energy beside many of their compounds, so this crystal's energy above the hull may be too high."], "caution": "The crystal's structure or ground state is in some doubt; see the notes after the results.", "structure": {"cell": {"a": 3.224, "b": 10.875, "c": 11.134}, "sites": [["Ca", "4c", 0, 0.1049, 0.25], ["Co", "4c", 0, 0.8409, 0.25], ["Hf", "8f", 0, 0.3666, 0.051], ["N", "4a", 0, 0, 0], ["N", "4c", 0, 0.4373, 0.25], ["N", "8f", 0, 0.2616, 0.6088]], "relaxed_in": "r²SCAN", "starting_structure": "a calculated one from the Alexandria database"}, "values": {"filled_shells": {"Co 3d": {"electrons_per_atom": 7.4, "centre_eV": -2.96, "lower_mark_eV": -5.5, "upper_mark_eV": -0.5}, "Hf 5d": {"electrons_per_atom": 2.1, "centre_eV": -4.03, "lower_mark_eV": -5.9, "upper_mark_eV": -1.7}, "N 2p": {"electrons_per_atom": 4.3, "centre_eV": -3.72, "lower_mark_eV": -5.7, "upper_mark_eV": -1.2}}, "shares_within_0.3_eV_of_the_valence_band_top_percent": {"Co 3d": 49, "N 2p": 40, "Hf 5d": 6, "Ca 3d": 3, "the rest": 3}, "shares_within_0.3_eV_of_the_conduction_band_bottom_percent": {"Hf 5d": 38, "Co 3d": 31, "N 2p": 19, "Ca 3d": 7, "the rest": 5}, "shares_of_the_highest_filled_state_percent": {"Co 3d": 47, "N 2p": 41, "Hf 5d": 8, "Ca 3d": 1, "the rest": 2}, "shares_of_the_lowest_empty_state_percent": {"Hf 5d": 33, "Co 3d": 31, "N 2p": 22, "Ca 3d": 7, "the rest": 6}}, "ground_state": {"method": "r²SCAN", "program": "our DFT code", "energy_above_hull_meV_per_atom": 53, "magnetic_order": "antiferromagnetic"}, "notes_on_the_results": {"notes": ["The remaining notes are on the crystal's structure and ground state.", "In its magnetic order, a distortion shifts atoms by up to 0.01 Å, which is averaged out in the structure that is given.", "Without a U, the gap in r²SCAN of a compound with moments on an open d shell can be several times too narrow."]}, "run_times": {"this_property": ["Our DFT code, r²SCAN single point with density of states, 2 runs (32 atoms, 90 k-points, 450-point k-mesh for the density of states, spin-polarised): 3.5 to 3.6 min each on 16 vCPUs (Intel Xeon).", "Of these, the runs added for the analysis of the shells (methods run: r²SCAN) used 56 vCPU-minutes.", "Of these, the runs added for the analysis of the band edges (methods run: r²SCAN) used 58 vCPU-minutes.", "A calculation may also rest on runs that weren't added for it."]}}